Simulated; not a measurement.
{"formula": "LaCo4Sb12", "space_group": "Im-3", "property": "plasma frequency and Fermi velocity", "method": {"name": "r²SCAN", "program": "The DFT code and BoltzTraP2 26.3.1", "known_error": "In our tests on 28 metals, its plasma frequencies missed the measured ones by 13% in the median and were mostly too high, most of all in the magnets Fe and FeSn, at 1.7 and 2.6 times the measured."}, "notes": ["BoltzTraP2 interpolated the bands from 211 irreducible k-points. The sums over the Fermi surface are at 300 K, without spin–orbit coupling. The plasma frequency is Drude's, unscreened. All electrons are taken to have one mean free path λ, which isn't calculated. Correlations that make electrons heavier are left out.", "These are the figures of the magnetic order that is given, and can change much with that order.", "The remaining notes are on the crystal's structure and ground state.", "r²SCAN puts the magnetic metals Cr, Fe and Co too low in energy beside many of their compounds, so one that has been made can seem unstable, most of all where that element is among its competing phases.", "r²SCAN can give a metal moments that are too large, or that the real one lacks, and can choose the wrong order."], "structure": {"cell": {"a": 9.181}, "sites": [["La", "2a", 0, 0, 0], ["Co", "8c", 0.25, 0.25, 0.25], ["Sb", "24g", 0, 0.1608, 0.3362]], "relaxed_in": "r²SCAN", "starting_structure": "a calculated one from the Alexandria database"}, "values": {"plasma_frequency_eV": 1.84, "rms_fermi_velocity_1e5_m_per_s": 2.84, "resistivity_times_mean_free_path_1e-16_ohm_m2": 45.8, "spin_polarisation_of_current_percent": 100}, "ground_state": {"method": "r²SCAN", "program": "dft", "energy_above_hull_meV_per_atom": 77, "magnetic_order": "ferromagnetic"}, "notes_on_the_results": {"notes": ["The mean plasma frequency is 1.84 eV for the majority spin and 0.06 eV for the minority spin, which add in squares. In these sums the two spins have 0.36 and 0.00 states per eV and atom. With one relaxation time, the current's spin polarisation is 100%, in favour of the majority spin."]}, "run_times": {"this_property": ["r²SCAN single point with band energies, 7 runs (17 atoms, 256 k-points, spin-polarised): from 20 s (bands at 83 k-points) to 5.5 min (bands at 320 k-points) on 16 vCPUs, summing to 14 min.", "BoltzTraP2, band interpolation and Boltzmann transport, 4 runs (17 atoms, 13 bands): from 3 s (18 irreducible k-points) to 4 s (211 irreducible k-points) on 4 vCPUs (AMD EPYC), summing to 13 s.", "Together these used 3.7 vCPU-hours."]}}